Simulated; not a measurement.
{"stack_from_the_bottom_up": "NiAl(110) | 6 atomic planes of Ta-terminated Ta2N(0001) | NiAl(110)", "subject": "The electrical resistance and the adhesion of a thin crystalline layer between two conductors, as at the floor of a via in a chip's wiring.", "series": ["Conductors on both sides of 6 atomic planes of Ta-terminated Ta2N(0001) (what changes is the conductor, and with it the match of the lattices)", "Liners between two crystals of NiAl(110) (what changes is the liner, which is one sheet, a film of about 1 nm, or a few such films)"], "method": {"structure": "Plane-wave PAW r²SCAN in our DFT code, at 0 K, with a smooth cutoff centred on 510 eV and no spin–orbit coupling. The slab has 226 atoms and 92 Å², with vacuum beyond it and a dipole correction. Its crystals share one plane lattice, at which each bulk was relaxed along the normal. Each lead's outer planes keep that bulk's spacing, and the upper ones move as one block. The rest was relaxed with 10 k-points in the plane and 0.2 eV of Gaussian smearing, without spin.", "search": "The learned potentials PET-MAD-XS and PET-MAD proposed forms, in 495 relaxations and short anneals. Those varied each crystal's translation and twin, and the number of each lead's atoms at its face (by whole formula units), which come from or go to its bulk. 2 of 2 independent searches ended within 0.01 J/m² of PET-MAD's lowest. r²SCAN relaxed 4 forms, and the lowest that kept both leads' crystals whole is given. The faces, their terminations and orientation, and the repeat were chosen, and not searched. The interfaces were kept sharp, so mixing and reaction weren't tried.", "resistance": "Landauer transmission at zero bias between two semi-infinite perfect crystals, from plane-wave PAW DFT in our DFT code, in r²SCAN, PBEsol and LAK (the meta-GGA of Lebeda, Aschebrock and Kümmel), all on one structure. The junction's potential comes from a slab of 386 atoms, with about 15 Å or more of each crystal, k-points that span 38 Å or more, a Gaussian smearing of 0.1 eV and no search for lower electronic states. Each crystal's potential comes from a bulk run of its own. The plane waves fade out smoothly around 510 eV in r²SCAN, 480 eV in PBEsol and 570 eV in LAK. The conductance per area, G, is averaged over the electrons' energies at 300 K, with the atoms at rest, and is summed over 50 inequivalent k-points in r²SCAN, on a fixed mesh of 12×8. With G₁ and G₂ the perfect crystals' ballistic conductances, the specific resistance is 1/G − (1/G₁ + 1/G₂)/2, a formula that takes the arriving electrons' directions to be randomised. 1 fΩ m² is 10⁻¹⁵ Ω m².", "adhesion": "The work of adhesion parts two materials. A bare lead is left with a perfect, pure face, for which any atoms come from or go to its bulk, and a film stays on its other side. The stack has the same layers from both ends, so only its upper side was parted. Each half keeps the stack's plane lattice, and was shaken and relaxed by r²SCAN, with no search for reconstructions. The energies are single points with 20 k-points and 0.15 eV of smearing, extrapolated to none, each with a search for lower electronic states, which tries other magnetic orders in r²SCAN only. PBEsol and RPBE use r²SCAN's structures, scaled evenly to their own mean volume of the two leads."}, "checks_and_errors": {"resistance": "This method missed its lab check. On sharp joins of 27 pairs of elemental metals, the main method differed from the resistances measured in cold, mostly sputtered multilayers by a factor of 1.8 on average, with 16 too high, and several off by over threefold. A magnet counted by a quarter of the sum of its two spins' resistances. Without the 4 pairs that mix most in those samples the mean factor was 1.6. Where two pairs' measurements differ by over 75%, it ordered them rightly 83% of the time. Through a layer of h-BN it was many orders of magnitude under the one measurement, whose transferred sheet may not have been in clean contact. We found no usable measurement for a conducting liner, a residue or a compound's join. As a second code, SIESTA with TBtrans repeated 88 of our smaller junctions in PBEsol, on the same structures and by the same formula. Of those, 53 had a liner or residue, and 81 were drawn at random. It gave no result on 2 more. It hadn't finished 2 more. Our DFT code's whole resistance differed from SIESTA's by a median 1.9%, and by at most 17%.", "adhesion": "Works of adhesion missed our lab check, on 12 similar pairs, nearly all with Cu. Clean cells at 0 K differed from the measurements, most of which were made hot, by 99% of their size on average (10 too high).", "our_tests_of_these_stacks": "In 12 stacks, longer leads with refined k-points moved the resistance by under 4%, but by 9% through graphene. In eight, denser k-points moved the work by under 1%. Relaxing 4 Å more of each lead moved the work by up to 3%, and the resistance by up to 4% in six joins and by 5, 9 and 21% through three crystalline films. In 11 such stacks drawn at random, a search of twice the effort from another seed found a form over 0.01 J/m² lower once, by 0.08 J/m². The match matters more: Mo(001) | TiN(001) | Mo(001) had about three times the resistance and twice the adhesion with Mo[100] along TiN[110], atom for atom, as with their cube axes aligned, at 8:9 cells. ", "limits": "The film has no vacancies or grain boundaries, and its atoms are at rest, so it lacks a real film's own resistivity, and its resistance needn't rise with its thickness. A real liner is often amorphous, off its formula or oxidised. A small repeat has no widely spaced misfit dislocations, and fixes the crystals' orientation and strain."}, "layers_in_r²SCAN": {"lower NiAl": {"crystal": "CsCl type", "surface_cells": 8, "principal_strains_in_the_plane_percent": [0.6, -1.5], "strain_along_the_normal_percent": 0.5}, "Ta2N": {"crystal": "anti-CdI2 type", "surface_cells": 11, "principal_strains_in_the_plane_percent": [3.2, -1.1], "height_from_its_lowest_atom_to_its_highest_A": 7.83, "mean_and_largest_distance_of_an_atom_from_its_crystal's_site_A": [0.06, 0.25], "least_angle_between_its_closest_rows_of_metal_atoms_and_those_of_the_crystal_below_deg": 8}, "upper NiAl": {"crystal": "CsCl type", "surface_cells": 8, "principal_strains_in_the_plane_percent": [0.6, -1.5], "strain_along_the_normal_percent": 0.5, "least_angle_between_its_closest_rows_of_metal_atoms_and_those_of_the_crystal_below_deg": 8}, "atoms_added_to_the_lower_and_the_upper_lead's_perfect_face": [0, 0]}, "resistance": {"by_method": {"r²SCAN": {"specific_resistance_fOhm_m2": 2.22, "conductance_per_fOhm_m2": 0.314, "perfect_crystal's_ballistic_conductance_per_fOhm_m2": 1.03, "percent_of_channels_reflected": 69.6, "change_in_the_resistance_on_every_other_k_point_percent": -1.8}, "PBEsol": {"specific_resistance_fOhm_m2": 2.21, "conductance_per_fOhm_m2": 0.3153, "perfect_crystal's_ballistic_conductance_per_fOhm_m2": 1.04, "percent_of_channels_reflected": 69.6, "change_in_the_resistance_on_every_other_k_point_percent": -2.1}, "LAK": {"specific_resistance_fOhm_m2": 2.18, "conductance_per_fOhm_m2": 0.3181, "perfect_crystal's_ballistic_conductance_per_fOhm_m2": 1.03, "percent_of_channels_reflected": 69.2, "change_in_the_resistance_on_every_other_k_point_percent": -1.4}}, "range_across_methods_as_percent_of_their_mean": 1.9, "what_it_adds_to_a_via_of_10_by_10_nm_in_r²SCAN_ohm": 22.2}, "adhesion": {"Ta2N | upper NiAl": {"work_of_adhesion_J_m2": {"r²SCAN": 3.95, "PBEsol": 4.08, "RPBE": 3.35}, "work_functions_of_the_parted_faces_in_r²SCAN_eV": {"lower half": 4.87, "upper half": 4.85}}}, "other_low_forms": [{"r²SCAN_energy_over_the_given_form_J_m2": 0.033, "atoms_added_to_the_lower_and_the_upper_lead's_perfect_face": [0, -2], "r²SCAN_specific_resistance_fOhm_m2": 2.31}], "with_copper_for_comparison": {"Cu(111) | 6 atomic planes of Ta-terminated Ta2N(0001) | Cu(111)": {"specific_resistance_fOhm_m2": {"r²SCAN": 1.85, "PBEsol": 1.7, "LAK": 1.87}, "work_of_adhesion_J_m2": {"r²SCAN": 3.95, "PBEsol": 4.19, "RPBE": 3.22}}}, "bonds_and_charges_in_r²SCAN": {"lower NiAl | Ta2N": {"spacing_of_the_two_first_layers_A": 2.29, "their_ranges_of_heights_A": [0.63, 0.33], "pairs_of_the_two_materials": {"Al-N": {"shortest_A": 3.62}, "Al-Ta": {"shortest_A": 2.63, "within_3.19_A": {"per_nm2": 20.7, "mean_A": 2.89}}, "Ni-N": {"shortest_A": 3.44}, "Ni-Ta": {"shortest_A": 2.5, "within_3.3_A": {"per_nm2": 18.5, "mean_A": 2.74}}}, "atoms_at_the_interface": {"lower NiAl": {"Al": {"atoms": 8, "mean_bader_charge_e": 1.65}, "Ni": {"atoms": 8, "mean_bader_charge_e": -1.68}}, "Ta2N": {"Ta": {"atoms": 11, "mean_bader_charge_e": 0.99}}}}, "Ta2N | upper NiAl": {"spacing_of_the_two_first_layers_A": 2.29, "their_ranges_of_heights_A": [0.33, 0.63], "pairs_of_the_two_materials": {"N-Al": {"shortest_A": 3.62}, "N-Ni": {"shortest_A": 3.44}, "Ta-Al": {"shortest_A": 2.63, "within_3.19_A": {"per_nm2": 20.7, "mean_A": 2.89}}, "Ta-Ni": {"shortest_A": 2.5, "within_3.3_A": {"per_nm2": 18.5, "mean_A": 2.74}}}, "atoms_at_the_interface": {"Ta2N": {"Ta": {"atoms": 11, "mean_bader_charge_e": 0.99}}, "upper NiAl": {"Ni": {"atoms": 8, "mean_bader_charge_e": -1.68}, "Al": {"atoms": 8, "mean_bader_charge_e": 1.65}}}}, "the leads' deeper relaxed planes": {"lower NiAl": {"Al": {"atoms": 16, "mean_bader_charge_e": 1.92}, "Ni": {"atoms": 16, "mean_bader_charge_e": -1.97}}, "upper NiAl": {"Ni": {"atoms": 16, "mean_bader_charge_e": -1.97}, "Al": {"atoms": 16, "mean_bader_charge_e": 1.92}}}, "net_bader_charge_e_per_nm2": {"lower NiAl": -1.2, "Ta2N": 2.3, "upper NiAl": -1.2}}, "structure": {"about": "The relaxed slab. Its first 32 atoms and its next 32 are perfect crystal, which the lower and the upper lead continue.", "cell_A": [[8.1108, 0.0, 0.0], [0.1936, 11.3259, 0.0], [0.0, 0.0, 42.0]], "atoms_A": [["Al", 2.197, 9.91, 8.535], ["Al", 6.253, 9.91, 8.535], ["Al", 2.149, 7.079, 8.535], ["Al", 6.204, 7.079, 8.535], ["Al", 2.1, 4.247, 8.535], ["Al", 6.156, 4.247, 8.535], ["Al", 2.052, 1.416, 8.535], ["Al", 6.107, 1.416, 8.535], ["Ni", 0.0, 0.0, 8.535], ["Ni", 4.055, 0.0, 8.535], ["Ni", 0.145, 8.494, 8.535], ["Ni", 4.201, 8.494, 8.535], ["Ni", 0.097, 5.663, 8.535], ["Ni", 4.152, 5.663, 8.535], ["Ni", 0.048, 2.831, 8.535], ["Ni", 4.104, 2.831, 8.535], ["Al", 0.169, 9.91, 6.5], ["Al", 4.225, 9.91, 6.5], ["Al", 0.121, 7.079, 6.5], ["Al", 4.176, 7.079, 6.5], ["Al", 0.073, 4.247, 6.5], ["Al", 4.128, 4.247, 6.5], ["Al", 0.024, 1.416, 6.5], ["Al", 4.08, 1.416, 6.5], ["Ni", 6.083, 0.0, 6.5], ["Ni", 2.028, 0.0, 6.5], ["Ni", 6.228, 8.494, 6.5], ["Ni", 2.173, 8.494, 6.5], ["Ni", 6.18, 5.663, 6.5], ["Ni", 2.125, 5.663, 6.5], ["Ni", 6.132, 2.831, 6.5], ["Ni", 2.076, 2.831, 6.5], ["Ni", 5.183, 9.242, 32.743], ["Ni", 1.127, 9.242, 32.743], ["Ni", 5.038, 0.747, 32.743], ["Ni", 0.982, 0.747, 32.743], ["Ni", 5.086, 3.579, 32.743], ["Ni", 1.031, 3.579, 32.743], ["Ni", 5.134, 6.41, 32.743], ["Ni", 1.079, 6.41, 32.743], ["Al", 3.179, 10.657, 32.743], ["Al", 7.235, 10.657, 32.743], ["Al", 3.034, 2.163, 32.743], ["Al", 7.089, 2.163, 32.743], ["Al", 3.082, 4.994, 32.743], ["Al", 7.138, 4.994, 32.743], ["Al", 3.131, 7.826, 32.743], ["Al", 7.186, 7.826, 32.743], ["Ni", 3.155, 9.242, 34.778], ["Ni", 7.21, 9.242, 34.778], ["Ni", 3.01, 0.747, 34.778], ["Ni", 7.065, 0.747, 34.778], ["Ni", 3.058, 3.579, 34.778], ["Ni", 7.114, 3.579, 34.778], ["Ni", 3.107, 6.41, 34.778], ["Ni", 7.162, 6.41, 34.778], ["Al", 1.152, 10.657, 34.778], ["Al", 5.207, 10.657, 34.778], ["Al", 1.006, 2.163, 34.778], ["Al", 5.062, 2.163, 34.778], ["Al", 1.055, 4.994, 34.778], ["Al", 5.11, 4.994, 34.778], ["Al", 1.103, 7.826, 34.778], ["Al", 5.159, 7.826, 34.778], ["Al", 0.214, 9.931, 14.716], ["Al", 4.374, 9.772, 14.656], ["Al", 0.34, 7.131, 14.654], ["Al", 4.217, 6.875, 14.537], ["Al", 0.142, 4.411, 14.472], ["Al", 3.971, 4.192, 14.62], ["Al", 7.984, 1.537, 14.662], ["Al", 4.085, 1.416, 14.686], ["Ni", 6.278, 11.293, 14.854], ["Ni", 2.248, 11.308, 14.796], ["Ni", 6.319, 8.291, 14.839], ["Ni", 2.392, 8.425, 14.657], ["Ni", 6.272, 5.673, 14.852], ["Ni", 2.16, 5.673, 14.226], ["Ni", 6.121, 3.081, 14.804], ["Ni", 1.915, 2.831, 14.676], ["Al", 6.287, 9.906, 12.693], ["Al", 2.227, 9.918, 12.661], ["Al", 6.241, 7.066, 12.652], ["Al", 2.182, 7.158, 12.468], ["Al", 6.161, 4.268, 12.635], ["Al", 2.098, 4.164, 12.475], ["Al", 6.102, 1.413, 12.688], ["Al", 2.058, 1.393, 12.658], ["Ni", 4.067, -0.007, 12.663], ["Ni", 0.022, -0.007, 12.658], ["Ni", 4.239, 8.483, 12.593], ["Ni", 0.159, 8.527, 12.626], ["Ni", 4.139, 5.619, 12.491], ["Ni", 0.141, 5.729, 12.503], ["Ni", 4.131, 2.811, 12.603], ["Ni", 0.048, 2.805, 12.585], ["Al", 4.24, 9.926, 10.586], ["Al", 0.171, 9.92, 10.591], ["Al", 4.194, 7.087, 10.539], ["Al", 0.119, 7.116, 10.539], ["Al", 4.145, 4.215, 10.536], ["Al", 0.071, 4.24, 10.547], ["Al", 4.096, 1.401, 10.59], ["Al", 0.026, 1.391, 10.579], ["Ni", 2.04, -0.004, 10.587], ["Ni", 6.092, -0.004, 10.582], ["Ni", 2.191, 8.548, 10.522], ["Ni", 6.215, 8.519, 10.601], ["Ni", 2.128, 5.664, 10.511], ["Ni", 6.189, 5.667, 10.606], ["Ni", 2.074, 2.776, 10.528], ["Ni", 6.162, 2.807, 10.594], ["Ta", 7.301, 6.72, 17.058], ["Ta", 4.38, 7.878, 16.985], ["Ta", 1.466, 8.827, 16.96], ["Ta", 6.611, 9.823, 16.991], ["Ta", 3.734, 10.939, 16.993], ["Ta", 0.634, 0.499, 17.01], ["Ta", 5.805, 1.578, 16.956], ["Ta", 2.909, 2.616, 16.957], ["Ta", 8.022, 3.532, 16.942], ["Ta", 5.131, 4.671, 17.001], ["Ta", 2.161, 5.697, 16.725], ["N", 0.475, 5.35, 18.147], ["N", 5.522, 6.449, 18.205], ["N", 2.64, 7.397, 18.185], ["N", 7.856, 8.472, 18.228], ["N", 4.912, 9.542, 18.288], ["N", 2.007, 10.496, 18.261], ["N", 6.979, 0.211, 18.243], ["N", 4.082, 1.255, 18.3], ["N", 1.156, 2.262, 18.218], ["N", 6.283, 3.291, 18.232], ["N", 3.336, 4.367, 18.201], ["Ta", 0.934, 7.084, 19.457], ["Ta", 6.115, 8.108, 19.479], ["Ta", 3.174, 9.163, 19.466], ["Ta", 0.253, 10.166, 19.498], ["Ta", 5.447, 11.202, 19.522], ["Ta", 2.307, 0.926, 19.486], ["Ta", 7.498, 1.946, 19.463], ["Ta", 4.557, 2.978, 19.48], ["Ta", 1.615, 4.033, 19.434], ["Ta", 6.805, 5.024, 19.427], ["Ta", 3.844, 6.08, 19.433], ["Ta", 7.274, 6.782, 21.799], ["Ta", 4.344, 7.806, 21.82], ["Ta", 1.433, 8.81, 21.844], ["Ta", 6.583, 9.866, 21.851], ["Ta", 3.663, 10.857, 21.844], ["Ta", 0.526, 0.587, 21.798], ["Ta", 5.697, 1.618, 21.816], ["Ta", 2.777, 2.639, 21.792], ["Ta", 7.941, 3.688, 21.757], ["Ta", 5.024, 4.725, 21.78], ["Ta", 2.103, 5.727, 21.811], ["N", 0.365, 5.349, 22.99], ["N", 5.531, 6.419, 23.049], ["N", 2.637, 7.492, 23.092], ["N", 7.867, 8.443, 23.072], ["N", 4.803, 9.541, 23.131], ["N", 1.942, 10.523, 23.076], ["N", 6.913, 0.273, 23.047], ["N", 3.928, 1.301, 23.061], ["N", 1.002, 2.31, 22.978], ["N", 6.214, 3.355, 23.036], ["N", 3.27, 4.396, 23.017], ["Ta", 0.897, 7.014, 24.292], ["Ta", 6.089, 8.169, 24.218], ["Ta", 3.115, 9.191, 24.553], ["Ta", 8.259, 10.219, 24.279], ["Ta", 5.173, 0.034, 24.336], ["Ta", 2.174, 0.949, 24.321], ["Ta", 7.389, 1.988, 24.323], ["Ta", 4.448, 3.065, 24.269], ["Ta", 1.542, 3.953, 24.285], ["Ta", 6.776, 5.07, 24.286], ["Ta", 3.811, 6.063, 24.319], ["Ni", 3.12, 9.23, 27.051], ["Ni", 7.112, 9.226, 26.426], ["Ni", 3.173, 0.75, 26.6], ["Ni", 7.075, 0.491, 26.473], ["Ni", 3.032, 3.595, 26.482], ["Ni", 7.115, 3.613, 26.425], ["Ni", 2.888, 6.479, 26.621], ["Ni", 7.073, 6.607, 26.44], ["Al", 1.31, 10.711, 26.658], ["Al", 5.136, 10.494, 26.81], ["Al", 1.001, 2.159, 26.591], ["Al", 5.217, 2.039, 26.616], ["Al", 0.909, 5.129, 26.622], ["Al", 5.066, 4.97, 26.563], ["Al", 1.061, 8.029, 26.737], ["Al", 4.94, 7.77, 26.625], ["Ni", 1.14, 9.284, 28.786], ["Ni", 5.138, 9.174, 28.776], ["Ni", 0.955, 0.766, 28.675], ["Ni", 5.037, 0.773, 28.695], ["Ni", 1.018, 3.583, 28.615], ["Ni", 5.064, 3.583, 28.621], ["Ni", 1.04, 6.421, 28.683], ["Ni", 5.121, 6.376, 28.653], ["Al", 7.229, 10.635, 28.643], ["Al", 3.181, 10.74, 28.803], ["Al", 7.095, 2.164, 28.591], ["Al", 3.027, 2.185, 28.62], ["Al", 7.104, 4.997, 28.584], ["Al", 3.052, 4.986, 28.617], ["Al", 7.149, 7.837, 28.626], ["Al", 3.097, 7.745, 28.809], ["Ni", 7.201, 9.237, 30.672], ["Ni", 3.152, 9.24, 30.767], ["Ni", 7.035, 0.771, 30.685], ["Ni", 3.012, 0.802, 30.749], ["Ni", 7.105, 3.582, 30.696], ["Ni", 3.045, 3.582, 30.691], ["Ni", 7.175, 6.385, 30.677], ["Ni", 3.088, 6.356, 30.756], ["Al", 5.208, 10.664, 30.731], ["Al", 1.134, 10.689, 30.741], ["Al", 5.059, 2.187, 30.699], ["Al", 0.99, 2.176, 30.688], ["Al", 5.108, 4.984, 30.687], ["Al", 1.04, 4.978, 30.692], ["Al", 5.161, 7.788, 30.739], ["Al", 1.085, 7.817, 30.739]]}, "run_times": ["r²SCAN relaxation of a bulk crystal, in our DFT code (2 atoms): 10 s on 8 vCPUs (AMD EPYC).", "r²SCAN relaxation of a bulk crystal, in our DFT code (3 atoms): 16 s on 16 vCPUs (Intel Xeon).", "r²SCAN relaxation of the bulk crystals on their common plane lattice, in our DFT code (3 atoms): 121 s on 16 vCPUs (AMD EPYC).", "search for the stack's forms with the learned potentials PET-MAD-XS and PET-MAD, 2 runs (226 atoms): 1,868 to 2,120 s each on 16 vCPUs (AMD EPYC).", "r²SCAN relaxation of the stack, in our DFT code, 4 runs (222 to 226 atoms): 30 to 54 s each on one H200.", "r²SCAN single point of a strained bulk crystal, in our DFT code (2 atoms): 129 s on 16 vCPUs (AMD EPYC).", "r²SCAN single point, in our DFT code, 4 runs (80 to 226 atoms): 36 to 149 s each on one H200.", "r²SCAN relaxation of one of the parted halves, in our DFT code, 2 runs (80 to 146 atoms): 9 to 27 s each on one H200.", "PBEsol relaxation of a bulk crystal, in our DFT code (2 atoms): 7 s on 16 vCPUs (AMD EPYC).", "PBEsol single point, in our DFT code, 3 runs (80 to 226 atoms): 20 to 79 s each on one H200.", "RPBE relaxation of a bulk crystal, in our DFT code (2 atoms): 10 s on 16 vCPUs (AMD EPYC).", "RPBE single point, in our DFT code, 3 runs (80 to 226 atoms): 19 to 73 s each on one H200.", "r²SCAN transmission in our DFT code, 2 runs (384 to 386 atoms): 183 to 200 s each on one H200.", "PBEsol transmission in our DFT code (386 atoms): 156 s on one H200.", "LAK transmission in our DFT code (386 atoms): 266 s on one H200."]}